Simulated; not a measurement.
{"material": "Ir(001) on Li₂SiO₃(100) (lithium metasilicate structure)", "family": "metal films on oxides and halides", "design": {"metal": "Ir(001)", "substrate": "Li2SiO3(100)"}, "interface": "Ir(001) on Li₂SiO₃(100) (lithium metasilicate structure)", "metal_structure": "fcc", "model": "A clean film on a clean face, at 0 K. It is strained to a common cell with at least six of its atoms to a layer, and never to a smaller one or a multiple of that, even where the two lattices match, so it usually meets the face at many different sites. The work of adhesion is the work to part them, or twice the metal's surface energy if that is less. The contact angle follows from it by the Young–Dupré equation.", "method": "r²SCAN+rVV10 with PAW at 450 eV, in the DFT code. The learned potential PET-MAD searched for the face's reconstruction and the film's placing, and DFT relaxed the lowest that it found, with the ceramic's lower half held and the film's outer layers rigid. There is no dipole correction. Each material's crystal and surface energy, and an insulator's band edges, were calculated once beforehand, and aren't among this design's timed runs.", "check_against_measurements": {"summary": "The work of adhesion was compared with published wetting, mostly read at second hand (Harding 1970, Ogino 1973, Li 1992, Gladkikh 2015, and others). Nearly all is of liquid drops, whose works were divided by 0.78, the median ratio of the liquids' measured tensions to the calculated surface energies. On 46 pairs, changes were 0.73 J/m² off, against 0.84 for predicting none, but changes of substrate alone were no better than predicting none, and Fe, Co and Ni on silica came out about 1 J/m² too low. So the least change is supported only for a change of metal. A single contact angle, fitted to all pairs, does better, at 0.60. Pairs that reacted in the laboratory were left out, though some are allowed here, such as Ti on MgO. The angle was not scored, and the height and the barrier are unchecked. Three pairs that were found later, on Y₂O₃ and BaTiO₃, were missed by 0.4 to 0.6 J/m², and leave those figures nearly as they are. Only 16 of the listed crystals were compared, so the rest are unchecked, as are films of Sb, Bi and compounds.", "properties": {"work of adhesion": {"bar": "missed, with an error in a change of 0.73 J/m² where at most 0.45 was allowed, and 73% of signs right where 80% were needed", "least_change_taken_as_resolved": "0.8 J/m²"}}, "failed": {"a work of adhesion's change between two substrates": "an error in a change of 0.68 J/m², against a bar of 0.45 and 0.60 for predicting no change"}}, "work_of_adhesion_J_per_m2": 0.79, "work_to_part_J_per_m2": 0.79, "work_to_part_before_sides_relax_J_per_m2": 0.97, "work_to_part_by_PET_MAD_J_per_m2": 0.24, "given_back_as_sides_relax_J_per_m2": {"film": 0.13, "ceramic": 0.06}, "contact_angle_degrees": 141, "metal_surface_energy_J_per_m2": 3.55, "ceramic_surface_energy_mean_of_both_faces_J_per_m2": 0.81, "first_layer_above_highest_ceramic_atom_angstrom": 2.22, "first_layer_to_nearest_ceramic_atom": {"Ir–Li": {"least_angstrom": 2.48, "mean_angstrom": 2.71, "film_atoms": 10, "film_atoms_near_the_least": 7, "near_means_within_angstrom": 0.35}, "Ir–O": {"least_angstrom": 2.31, "mean_angstrom": 2.83, "film_atoms": 10, "film_atoms_near_the_least": 4, "near_means_within_angstrom": 0.35}, "Ir–Si": {"least_angstrom": 3.66, "mean_angstrom": 4.04, "film_atoms": 10, "film_atoms_near_the_least": 5, "near_means_within_angstrom": 0.35}}, "in_the_top_angstrom_of_a_cell_of_the_bare_face": "2 Li and 2 O", "area_angstrom2": 74.5, "film_principal_strains": [0.0291, -0.0153], "angle_as_laid_between_film_shortest_in_plane_bond_and_face_shortest_repeat_degrees": 0.0, "k_mesh": [5, 2, 1], "electron_barrier_with_HSE06_edges_eV": 3.41, "ceramic_HSE06_gap_on_its_mesh_eV": 7.23, "barrier_range_over_the_middle_atoms_eV": 0.52, "barrier_definition": "The bulk's HSE06 conduction edge, lined up on the electrostatic potential at the slab's middle atoms, less the slab's r²SCAN+rVV10 Fermi level. The range is the span of those atoms' line-ups. That span is between single sites of a thin, relaxed slab, and isn't the mean's error. In 173 test designs the innermost atoms alone moved the mean by at most about 0.25 eV.", "bulk_HSE06_and_r2SCAN_edges_seconds_on_16_CPUs": 12, "crystals": ["Li₂SiO₃ is indexed in Cmc21, with a = 9.319 Å, b = 5.339 Å, c = 4.650 Å, as DFT relaxed it. It started from the Crystallography Open Database's entry 1572506, which PET-MAD relaxed first."], "structure_relaxed_by_PET_MAD": {"cell_angstrom": [[-5.339, 0.0, 0.0], [0.0, -13.951, 0.0], [0.0, 0.0, 26.713]], "elements": ["Li", "Li", "Li", "Li", "Li", "Li", "O", "O", "O", "O", "O", "O", "Si", "Si", "Si", "Si", "Si", "Si", "O", "O", "O", "O", "O", "O", "O", "O", "O", "O", "O", "O", "Li", "Li", "Li", "Li", "Li", "Li", "Li", "Li", "Li", "Li", "Li", "Li", "O", "O", "O", "O", "O", "O", "Si", "Si", "Si", "Si", "Si", "Si", "O", "O", "O", "O", "O", "O", "O", "O", "O", "O", "O", "O", "Li", "Li", "Li", "Li", "Li", "Li", "Ir", "Ir", "Ir", "Ir", "Ir", "Ir", "Ir", "Ir", "Ir", "Ir", "Ir", "Ir", "Ir", "Ir", "Ir", "Ir", "Ir", "Ir", "Ir", "Ir", "Ir", "Ir", "Ir", "Ir", "Ir", "Ir", "Ir", "Ir", "Ir", "Ir", "Ir", "Ir", "Ir", "Ir", "Ir", "Ir", "Ir", "Ir", "Ir", "Ir"], "positions_angstrom": [[-4.538, -6.996, 5.5], [-4.538, -2.346, 5.5], [-4.538, -11.646, 5.5], [-0.801, -9.321, 5.5], [-0.801, -4.671, 5.5], [-0.801, -0.02, 5.5], [-4.352, -8.863, 5.651], [-4.352, -4.212, 5.651], [-4.352, -13.513, 5.651], [-0.987, -6.538, 5.651], [-0.987, -1.887, 5.651], [-0.987, -11.188, 5.651], [-1.743, -6.943, 6.988], [-1.743, -2.292, 6.988], [-1.743, -11.593, 6.988], [-3.597, -9.268, 6.988], [-3.597, -4.618, 6.988], [-3.597, -13.919, 6.988], [-2.046, -8.6, 6.983], [-2.046, -3.95, 6.983], [-2.046, -13.251, 6.983], [-3.294, -6.275, 6.983], [-3.294, -1.625, 6.983], [-3.294, -10.926, 6.983], [-1.012, -6.565, 8.359], [-1.012, -1.914, 8.359], [-1.012, -11.215, 8.359], [-4.328, -8.89, 8.359], [-4.328, -4.24, 8.359], [-4.328, -13.541, 8.359], [-0.838, -9.295, 8.622], [-0.838, -4.645, 8.622], [-0.838, -13.946, 8.622], [-4.501, -6.97, 8.622], [-4.501, -2.32, 8.622], [-4.501, -11.621, 8.622], [-1.859, -6.901, 10.054], [-1.82, -2.347, 10.052], [-1.856, -11.675, 9.979], [-3.485, -9.274, 10.011], [-3.519, -4.593, 10.085], [-3.523, -14.03, 9.999], [-1.653, -8.818, 10.352], [-1.622, -4.281, 10.432], [-1.707, -13.58, 10.232], [-3.742, -6.54, 10.418], [-3.683, -1.991, 10.377], [-3.659, -11.17, 10.268], [-4.455, -6.963, 11.779], [-4.447, -2.26, 11.754], [-4.43, -11.656, 11.569], [-0.917, -9.326, 11.667], [-0.9, -4.597, 11.822], [-0.943, -13.933, 11.581], [-4.735, -8.617, 11.76], [-4.699, -3.927, 11.854], [-4.73, -13.293, 11.495], [-0.638, -6.261, 11.879], [-0.664, -1.639, 11.649], [-0.622, -10.963, 11.57], [-3.647, -6.593, 13.119], [-3.738, -1.688, 13.071], [-3.698, -11.369, 12.951], [-1.702, -9.064, 13.042], [-1.684, -4.089, 13.133], [-1.661, -13.47, 12.907], [-3.523, -9.488, 13.145], [-3.442, -4.714, 13.265], [-3.478, 0.238, 13.163], [-1.879, -7.178, 13.215], [-1.924, -2.157, 13.241], [-1.846, -11.598, 13.139], [-6.678, -23.474, 15.443], [-6.668, -20.64, 15.621], [-6.677, -17.861, 15.43], [-6.677, -15.071, 15.592], [-6.671, -26.232, 15.6], [-9.368, -23.42, 15.625], [-9.355, -20.68, 15.434], [-9.37, -17.871, 15.612], [-9.37, -15.093, 15.452], [-9.362, -26.228, 15.518], [-8.024, -24.824, 17.385], [-8.013, -22.028, 17.385], [-8.02, -19.244, 17.383], [-8.028, -16.46, 17.376], [-8.025, -13.678, 17.375], [-5.385, -24.806, 17.387], [-5.339, -22.01, 17.392], [-5.344, -19.24, 17.393], [-5.384, -16.472, 17.385], [-5.298, -13.685, 17.372], [-6.687, -23.432, 19.296], [-6.687, -20.642, 19.296], [-6.687, -17.852, 19.296], [-6.687, -15.062, 19.296], [-6.687, -26.223, 19.296], [-9.357, -23.432, 19.296], [-9.357, -20.642, 19.296], [-9.357, -17.852, 19.296], [-9.357, -15.062, 19.296], [-9.357, -26.223, 19.296], [-8.022, -24.828, 21.213], [-8.022, -22.037, 21.213], [-8.022, -19.247, 21.213], [-8.022, -16.457, 21.213], [-8.022, -13.666, 21.213], [-5.352, -24.828, 21.213], [-5.352, -22.037, 21.213], [-5.352, -19.247, 21.213], [-5.352, -16.457, 21.213], [-5.352, -13.666, 21.213]]}, "structure_relaxed_by_DFT": {"cell_angstrom": [[-5.339, 0.0, 0.0], [0.0, -13.951, 0.0], [0.0, 0.0, 26.713]], "elements": ["Li", "Li", "Li", "Li", "Li", "Li", "O", "O", "O", "O", "O", "O", "Si", "Si", "Si", "Si", "Si", "Si", "O", "O", "O", "O", "O", "O", "O", "O", "O", "O", "O", "O", "Li", "Li", "Li", "Li", "Li", "Li", "Li", "Li", "Li", "Li", "Li", "Li", "O", "O", "O", "O", "O", "O", "Si", "Si", "Si", "Si", "Si", "Si", "O", "O", "O", "O", "O", "O", "O", "O", "O", "O", "O", "O", "Li", "Li", "Li", "Li", "Li", "Li", "Ir", "Ir", "Ir", "Ir", "Ir", "Ir", "Ir", "Ir", "Ir", "Ir", "Ir", "Ir", "Ir", "Ir", "Ir", "Ir", "Ir", "Ir", "Ir", "Ir", "Ir", "Ir", "Ir", "Ir", "Ir", "Ir", "Ir", "Ir", "Ir", "Ir", "Ir", "Ir", "Ir", "Ir", "Ir", "Ir", "Ir", "Ir", "Ir", "Ir"], "positions_angstrom": [[-4.538, -6.996, 5.5], [-4.538, -2.346, 5.5], [-4.538, -11.646, 5.5], [-0.801, -9.321, 5.5], [-0.801, -4.671, 5.5], [-0.801, -0.02, 5.5], [-4.352, -8.863, 5.651], [-4.352, -4.212, 5.651], [-4.352, -13.513, 5.651], [-0.987, -6.538, 5.651], [-0.987, -1.887, 5.651], [-0.987, -11.188, 5.651], [-1.743, -6.943, 6.988], [-1.743, -2.292, 6.988], [-1.743, -11.593, 6.988], [-3.597, -9.268, 6.988], [-3.597, -4.618, 6.988], [-3.597, -13.919, 6.988], [-2.046, -8.6, 6.983], [-2.046, -3.95, 6.983], [-2.046, -13.251, 6.983], [-3.294, -6.275, 6.983], [-3.294, -1.625, 6.983], [-3.294, -10.926, 6.983], [-1.012, -6.565, 8.359], [-1.012, -1.914, 8.359], [-1.012, -11.215, 8.359], [-4.328, -8.89, 8.359], [-4.328, -4.24, 8.359], [-4.328, -13.541, 8.359], [-0.838, -9.295, 8.622], [-0.838, -4.645, 8.622], [-0.838, -13.946, 8.622], [-4.501, -6.97, 8.622], [-4.501, -2.32, 8.622], [-4.501, -11.621, 8.622], [-1.854, -6.891, 10.061], [-1.818, -2.336, 10.063], [-1.851, -11.685, 9.981], [-3.482, -9.274, 10.012], [-3.517, -4.577, 10.093], [-3.522, -14.034, 10.005], [-1.648, -8.813, 10.321], [-1.606, -4.276, 10.414], [-1.704, -13.592, 10.236], [-3.743, -6.531, 10.401], [-3.691, -1.995, 10.378], [-3.65, -11.172, 10.243], [-4.459, -6.966, 11.76], [-4.452, -2.252, 11.764], [-4.424, -11.655, 11.547], [-0.914, -9.33, 11.635], [-0.894, -4.597, 11.811], [-0.935, -13.922, 11.595], [-4.736, -8.618, 11.726], [-4.697, -3.921, 11.857], [-4.722, -13.292, 11.473], [-0.639, -6.261, 11.86], [-0.666, -1.63, 11.665], [-0.616, -10.963, 11.525], [-3.641, -6.606, 13.094], [-3.728, -1.655, 13.064], [-3.689, -11.359, 12.921], [-1.712, -9.087, 13.001], [-1.699, -4.085, 13.104], [-1.642, -13.422, 12.914], [-3.537, -9.477, 13.134], [-3.446, -4.734, 13.258], [-3.46, 0.281, 13.15], [-1.875, -7.207, 13.215], [-1.928, -2.18, 13.215], [-1.835, -11.53, 13.107], [-6.689, -23.448, 15.403], [-6.667, -20.636, 15.581], [-6.692, -17.87, 15.378], [-6.674, -15.089, 15.53], [-6.673, -26.207, 15.534], [-9.374, -23.416, 15.579], [-9.35, -20.659, 15.383], [-9.377, -17.865, 15.568], [-9.365, -15.09, 15.391], [-9.363, -26.228, 15.474], [-8.021, -24.82, 17.307], [-8.018, -22.028, 17.308], [-8.025, -19.247, 17.306], [-8.023, -16.465, 17.302], [-8.026, -13.686, 17.289], [-5.38, -24.814, 17.316], [-5.346, -22.021, 17.318], [-5.345, -19.244, 17.317], [-5.376, -16.467, 17.313], [-5.314, -13.69, 17.296], [-6.688, -23.433, 19.232], [-6.688, -20.643, 19.232], [-6.688, -17.853, 19.232], [-6.688, -15.062, 19.232], [-6.688, -26.223, 19.232], [-9.357, -23.433, 19.232], [-9.357, -20.643, 19.232], [-9.357, -17.853, 19.232], [-9.357, -15.062, 19.232], [-9.357, -26.223, 19.232], [-8.022, -24.828, 21.149], [-8.022, -22.038, 21.149], [-8.022, -19.248, 21.149], [-8.022, -16.458, 21.149], [-8.022, -13.667, 21.149], [-5.353, -24.828, 21.149], [-5.353, -22.038, 21.149], [-5.353, -19.248, 21.149], [-5.353, -16.458, 21.149], [-5.353, -13.667, 21.149]]}, "run_times": ["search of a film's placings with PET-MAD (112 atoms): 97 s on 16 vCPUs (AMD EPYC).", "r²SCAN+rVV10 relaxation of a slab, 5 runs (40 to 112 atoms): 32 to 174 s each on 16 vCPUs (AMD EPYC, Intel Xeon).", "r²SCAN+rVV10 levels of a slab (112 atoms): 76 s on 16 vCPUs (AMD EPYC)."]}